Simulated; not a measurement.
{"formula": "Nb2Cr3Ir", "space_group": "P6_3/mmc", "property": "magnetic ordering temperature, exchange couplings and magnons", "method": {"name": "r²SCAN linear response, with a classical Monte Carlo", "program": "The DFT code and UppASD 6.0.2"}, "notes": ["The spins are turned slightly, with all the electrons free to relax, and the energy is mapped on E = −Σ J e·e over pairs of unit vectors, so a positive J favours parallel spins.", "The model leaves out anisotropy, which can hold a collinear order against a small gain.", "The Curie–Weiss temperature is much rougher than an ordering temperature, and can have the wrong sign where couplings compete.", "A coupling's neighbours are the number of such pairs that an atom of its first site has, on average.", "The values leave out spin–orbit coupling.", "The remaining notes are on the crystal's structure and ground state.", "r²SCAN puts the magnetic metals Cr, Fe and Co too low in energy beside many of their compounds, so one that has been made can seem unstable, most of all where that element is among its competing phases.", "A non-collinear magnetic order, of which none was calculated, may be lower.", "r²SCAN can give a metal moments that are too large, or that the real one lacks, and can choose the wrong order."], "caution": "Some of these results are doubtful; see the notes after them.", "structure": {"cell": {"a": 4.94, "c": 8.312}, "sites": [["Nb", "4f", "1/3", "2/3", 0.0675], ["Cr", "6h", 0.8253, 0.6506, 0.25], ["Ir", "2a", 0, 0, 0]], "relaxed_in": "r²SCAN", "starting_structure": "a calculated one from the Alexandria database"}, "values": {"neel_temperature_K": null, "mean_field_temperature_K": null, "curie_weiss_temperature_K": -1020, "model_keeps_the_order": false, "magnon_bandwidth_meV": null, "mean_spins_with_what_they_induce_μB": {"Cr": 1.31}, "chief_couplings": [{"pair": "Cr–Cr", "distance_Å": 2.35, "neighbours": 1.33, "spins": "opposed", "J_meV": -164.9}, {"pair": "Cr–Cr", "distance_Å": 2.35, "neighbours": 0.667, "spins": "parallel", "J_meV": -62.6}, {"pair": "Cr–Cr", "distance_Å": 2.59, "neighbours": 0.667, "spins": "parallel", "J_meV": 19.5}, {"pair": "Cr–Cr", "distance_Å": 2.59, "neighbours": 1.33, "spins": "opposed", "J_meV": -12.4}, {"pair": "Cr–Cr", "distance_Å": 4.28, "neighbours": 1.33, "spins": "opposed", "J_meV": -6.3}, {"pair": "Cr–Cr", "distance_Å": 4.28, "neighbours": 1.33, "spins": "parallel", "J_meV": -4.0}, {"pair": "Cr–Cr", "distance_Å": 4.28, "neighbours": 1.33, "spins": "opposed", "J_meV": 2.5}, {"pair": "Cr–Cr", "distance_Å": 4.42, "neighbours": 2.67, "spins": "parallel", "J_meV": -4.0}, {"pair": "Cr–Cr", "distance_Å": 4.42, "neighbours": 1.33, "spins": "opposed", "J_meV": -1.2}, {"pair": "Cr–Cr", "distance_Å": 4.94, "neighbours": 6, "spins": "parallel", "J_meV": {"from": -12.1, "to": 9.0}}, {"pair": "Cr–Cr", "distance_Å": 5.0, "neighbours": 1.33, "spins": "opposed", "J_meV": -14.1}, {"pair": "Cr–Cr", "distance_Å": 5.0, "neighbours": 2.67, "spins": "opposed", "J_meV": 1.8}, {"pair": "Cr–Cr", "distance_Å": 5.12, "neighbours": 0.667, "spins": "opposed", "J_meV": 11.8}, {"pair": "Cr–Cr", "distance_Å": 5.12, "neighbours": 1.33, "spins": "opposed", "J_meV": 5.8}]}, "ground_state": {"method": "r²SCAN", "program": "dft", "energy_above_hull_meV_per_atom": 155, "magnetic_order": "antiferromagnetic"}, "notes_on_the_results": {"notes": ["The state that began with all its spins parallel has lost its moments, and lies 46 meV per spin above this order in r²SCAN, which is far less than parallel spins do in the model. So its spins don't follow the model, and none of these values can be relied on.", "In this calculation it is a metal.", "All of one atom's couplings add up to: Cr +211 meV. In such a sum each counts as positive where it favours this order. The model fades them out between 12 and 24 Å, and each sum is of the faded ones, though the chief couplings are given whole. Pairs that the crystal's symmetry relates have different couplings in this order, which no Heisenberg model on a rigid lattice would give. One cause may be that the order strains the cell, so that the pairs' lengths differ from those listed by up to 0.11 Å. The couplings are therefore averaged, and then add up to: Cr +82.0 meV. In the model, parallel spins lie 173 meV per spin above this order, with the structure held.", "Cooled in UppASD, the model ends in a spiral or canted state, 46 meV per spin below this order. That gain is 52.6% of the cooled state's energy. In that state the Cr–Cr pairs at 2.35 Å that are parallel in this order have a mean cosine of −0.50, and the Cr–Cr pairs at 2.35 Å that are opposed in this order have a mean cosine of −0.50. That is for the averaged couplings. With those that were calculated, a small turn lowers this order's energy.", "In a classical Monte Carlo (UppASD) the cooled state orders at 176 K, against 669 K in mean field. Since that state isn't the collinear order that was calculated, neither of its temperatures is given as a value. Couplings from small turns may not hold so far from the calculated order, so they suggest only that turning some spins would lower it.", "The response is on a k-mesh of 500 points, with a smearing of 0.1 eV.", "A metal's distant couplings converge slowly. In our test on 142 metals of up to 16 atoms, by the force theorem, a k-mesh 1.5 times as fine, with the couplings faded out by 36 Å, changed the mean-field temperature by a median 1%. It changed those stiffnesses and magnon speeds that we would give as values by a median 3%, and one in ten by over 14%, and it reversed the order's stability against small turns in 9 of the metals.", "The remaining notes are on the crystal's structure and ground state.", "In its magnetic order, a distortion strains the crystal by up to 2.2% and shifts atoms by up to 0.05 Å, which is averaged out in the structure that is given."]}, "run_times": {"this_property": ["r²SCAN single point (12 atoms, 96 k-points, spin-polarised, light settings): 21 s on 4 vCPUs (AMD EPYC).", "r²SCAN single point with exchange couplings (12 atoms, 500 k-points, spin-polarised): 25 min on 16 vCPUs (Intel Xeon).", "UppASD, classical Heisenberg Monte Carlo temperature scan with the model's ground state (6 spins and 5,932 couplings per cell, supercells of some thousands of spins): 9.6 min on 4 vCPUs (AMD EPYC).", "Together these used 7.4 vCPU-hours."]}}